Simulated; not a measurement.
{"formula": "MgZrPt2Zn2", "space_group": "P-3m1", "property": "relaxed structure and formation energy", "method": {"name": "r²SCAN", "program": "our DFT code", "known_error": "On alloys and other crystals with few anions or none in our tests, it missed measured formation enthalpies by 0.05 eV per atom and volumes by 1.5% on average. Its competing phases and elements may have used any of our builds. Put on one zero, their energies agreed within 0.13 meV per atom in nine of ten, but about one magnetic run in fifty ended in another state."}, "notes": ["A learned potential took the relaxation's first steps, and DFT finished it. No distortion of lower symmetry was looked for, except any that an order of spins or orbitals brings, so the crystal may be unstable against one.", "The values with spin–orbit coupling rest on a further run, with no atom moved. All the others leave it out. In our tests on six compounds, our DFT code and VASP differed by 0.01 eV per atom on average in the coupling's effect on the formation energy.", "The hull is built from a list of measured and predicted phases of these elements, in the same method. Most of those were relaxed by a learned potential and then loosely by DFT, which in a few left the potential's cell as it was.", "In our tests the cohesive energies of 22 transition metals missed by 0.4 eV per atom on average, and a compound carries its elements' errors in proportion.", "The states at the Fermi level are averaged over about 0.1 eV.", "The formation energy is relative to hcp Mg, ω-Zr (lower in r²SCAN than its usual form), fcc Pt and hcp Zn.", "Our list of phases has no other structure of this formula, so none was compared."], "values": {"formation_energy_eV_per_atom": -0.72, "energy_above_hull_meV_per_atom": 78, "cohesive_energy_eV_per_atom": 4.34, "band_gap_eV": 0.0, "states_at_fermi_level_per_eV_per_atom": 0.53, "unenhanced_sommerfeld_coefficient_mJ_per_K2_per_mol_of_atoms": 1.26, "density_g_per_cm3": 10.61, "volume_Å3_per_atom": 16.6, "magnetic_order": "none", "formation_energy_with_spin_orbit_eV_per_atom": -0.706, "band_gap_with_spin_orbit_eV": 0.0, "states_at_fermi_level_with_spin_orbit_per_eV_per_atom": 0.5, "dimensions_of_bonding": 3, "is_polar": false, "nearest_neighbours_Å": {"Pt–Zn": 2.52, "Mg–Zn": 2.85, "Zr–Pt": 2.93}, "neighbours": {"Mg": "6 Zn at 2.85 Å, 6 Pt at 2.94 Å and 2 Zr at 3.03 Å", "Zr": "6 Pt at 2.93 Å, 6 Zn at 3.03 Å and 2 Mg at 3.03 Å", "Pt": "5 Zn (3 at 2.52, 1 at 2.86 and 1 at 3.21 Å), 3 Zr at 2.93 Å and 3 Mg at 2.94 Å", "Zn": "5 Pt (3 at 2.52, 1 at 2.86 and 1 at 3.21 Å), 3 Mg at 2.85 Å and 3 Zr at 3.03 Å"}, "shortest_distances_of_other_pairs_Å": {"Zn–Zn": 3.67, "Pt–Pt": 3.93}, "lowest_mixture_of_other_formulas": [{"formula": "MgPtZn", "space_group": "Imma", "share_of_atoms": 0.5, "formation_energy_eV_per_atom": -0.683, "structure_is_by_analogy": true}, {"formula": "ZrPtZn", "space_group": "Cmcm", "share_of_atoms": 0.5, "formation_energy_eV_per_atom": -0.914, "structure_is_from": "Alexandria"}], "energy_above_that_mixture_meV_per_atom": 78}, "structure": {"cell": {"a": 4.354, "c": 6.069}, "sites": [["Mg", "1a", 0, 0, 0], ["Zr", "1b", 0, 0, 0.5], ["Pt", "2d", "1/3", "2/3", 0.2511], ["Zn", "2d", "1/3", "2/3", 0.7795]], "relaxed_in": "r²SCAN", "before_relaxation": {"source": "a calculated one from the Alexandria database", "space_group": "P-3m1", "cell": {"a": 4.413, "c": 6.035}, "sites": [["Mg", "1a", 0, 0, 0], ["Zr", "1b", 0, 0, 0.5], ["Pt", "2d", "1/3", "2/3", 0.2521], ["Zn", "2d", "1/3", "2/3", 0.7737]]}}, "notes_on_the_results": {"notes": ["No lower state came from starting with parallel or opposed spins."]}, "run_times": {"relaxation_and_ground_state": ["The learned potential PET-MAD, first guess at the structure, which DFT may not use (6 atoms): 12 s on 4 vCPUs (Intel Xeon).", "Our DFT code, r²SCAN single point, 7 runs: from 5 s (6 atoms, 108 k-points, spin-polarised) to 21 s (6 atoms, 384 k-points, spin-polarised, light settings) on 4 vCPUs, summing to 93 s.", "Our DFT code, r²SCAN single point, 2 runs (12 atoms, 192 k-points, spin-polarised, light settings): 10 to 12 s each on 16 vCPUs (AMD EPYC).", "Our DFT code, r²SCAN relaxation (6 atoms, 525 k-points, 6 steps): 32 s on 4 vCPUs (Intel Xeon).", "Our DFT code, r²SCAN single point with band energies (6 atoms, 486 k-points, bands at 231 k-points): 19 s on 4 vCPUs (Intel Xeon).", "Our DFT code, r²SCAN single point with density of states (6 atoms, 240 k-points, 1,920-point k-mesh for the density of states): 10 s on 4 vCPUs (Intel Xeon).", "Our DFT code, r²SCAN+SOC single point with density of states (6 atoms, 240 k-points, 1,920-point k-mesh for the density of states): 18 s on 16 vCPUs (Intel Xeon).", "Together these used 22 vCPU-minutes."]}}